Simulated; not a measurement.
{"material": "A free film of monoclinic (P2₁/c) Hf0.5Zr0.5O2 with (011) faces, 8 layers of cations thick, at its crystal's own lattice, bare", "series": ["A free film of Hf0.5Zr0.5O2, about 1.5 nm thick, at its crystal's own lattice, bare. What changes is the phase and its face.", "A free film of a compound in the phase monoclinic (P2₁/c) with (011) faces, 8 layers of cations thick, at its crystal's own lattice, bare. What changes is the compound.", "A free film of monoclinic (P2₁/c) Hf0.5Zr0.5O2 with (011) faces, at its crystal's own lattice, bare. What changes is the thickness.", "A free film of monoclinic (P2₁/c) Hf0.5Zr0.5O2 with (011) faces, 8 layers of cations thick, bare. What changes is the strain.", "A free film of monoclinic (P2₁/c) Hf0.5Zr0.5O2 with (011) faces, 8 layers of cations thick, at its crystal's own lattice, with both faces ended alike. What changes is the ending.", "A free film of monoclinic (P2₁/c) Hf0.5Zr0.5O2 with (011) faces, 8 layers of cations thick, at its crystal's own lattice, bare. What changes is the cell, in which a larger one allows more reconstructions.", "A free film of Hf0.5Zr0.5O2 with faces that come from the fluorite cube's {110}, 8 layers of cations thick, at its crystal's own lattice, bare. What changes is the phase and its face."], "method": "Plane-wave PAW DFT in VASP 6.6.1, with static nuclei and a 600 eV cutoff, on a neutral periodic film of Zr8Hf8O32 with 14 Å of vacuum and a dipole correction. It was cut from the crystal's r²SCAN+rVV10 structure (indexed on a cell of 5.107, 5.209 and 5.268 Å at 90.0°, 99.2° and 90.0°), with a face of 5.107 × 7.409 Å at 83.5°. Hf and Zr fill alternate planes, which cross the film. Energies are on a 3×1 k-mesh that is shifted off Γ. Levels are on a 2×2 one with Γ, which can miss a band's edge, and so are HSE06's energies, as differences from r²SCAN+rVV10's. One-shot HSE06 is HSE06's energy and levels on r²SCAN+rVV10's orbitals, without self-consistency. There is no vibrational energy, substrate or electrode. The learned potential PET-MAD, with an electrostatic term of ours, relaxed 474 arrangements of a face on 1 cut between the layers of cations, with the inside held, and then 10 whole films. It also relaxed 7 starts made from the forms that like films take at another thickness or strain, in a smaller cell or in a like compound, or from its own with Hf and Zr exchanged. With steps from PET-MAD, r²SCAN+rVV10 relaxed 1 structure. No larger cell was searched, and no other phase unless this film or a like one fell into it. Every atom was free, with no symmetry. The other functionals' values are single points on that structure and on its crystal's. By our own marks, a film keeps its phase if at most a twentieth of its middle layers' bonds break, as few are new, and as vectors they lie within 0.42 Å of the crystal's on average. A bond that moves by over 1.2 Å counts as broken.", "known_errors": ["r²SCAN+rVV10's bare surface energies, as means over Wulff shapes, against 17 measured on oxides, nearly all by calorimetry on powders: 28% off on average (our mark is 25%), and 7 are too large in size; the changes between them are 79% off (mark 50%), and 37 of 49 go the right way. This missed our marks. The measurements disagree too: monoclinic ZrO2 has 3.45 J/m² by its heat of solution (Radha et al., 2009), and 1.93 by that of adsorbing water (Drazin and Castro, 2015).", "r²SCAN+rVV10's shifts of the outer atoms, against 18 from diffraction on TiO2, Al2O3, MgO and ZnO: 64% off on average (our mark is 40%), and 12 are too large in size; 16 of 18 have the right sign. This missed our marks.", "The crystals' ionisation energies in HSE06, one-shot or self-consistent, against 9 from photoemission on oxides and GaN: 7% off on average (our mark is 10%), and 3 are too large in size; the changes between them are 71% off (mark 50%), and 24 of 27 go the right way. This missed our marks.", "A search with twice the effort, from another seed, found a lower form, by over 0.02 J/m², in 0 of 40 bare films that keep their phase. The largest gain was 0.00 J/m², or 0% of their mean surface energy.", "The records give the forms so found, but a film with no such start may have missed as much.", "In PBEsol, Quantum ESPRESSO's energies for each area differ from VASP's by 1.1% on average, in 82 of our bare films.", "On average over the 306 of our bare Hf0.5Zr0.5O2 films that had both, one-shot HSE06 differs from self-consistent HSE06 by 0.2% in the energy for each area, +0.05 eV (+0.6%) in the ionisation energy and +0.13 eV (+2.4%) in the gap."], "thickness_at_the_crystal's_density_nm": 1.47, "r²SCAN+rVV10_phase": "Of the 78 bonds that its middle has as cut, it has broken 0, and it has made 0 new. As vectors they lie 0.06 Å from the crystal's. The coordination there is 6.8. So it keeps its phase.", "energies": {"about": "The film's energy over that of its crystal, for the area of its two faces, so it's their mean.", "surface_energy_J_per_m2": {"r²SCAN+rVV10": 1.888, "r²SCAN": 1.666, "PBEsol": 1.559, "LDA": 1.757, "one-shot HSE06": 1.547, "HSE06": 1.544, "spread_as_percent_of_the_main_value": 18}, "the_compound's_usual_phase": "monoclinic (P2₁/c)", "the_film's_energy_over_that_phase's_crystal_meV_per_cation": {"r²SCAN+rVV10": 553.8, "r²SCAN": 488.7, "PBEsol": 457.2, "LDA": 515.3, "one-shot HSE06": 453.7, "HSE06": 453.0}}, "r²SCAN+rVV10_stress": {"about": "The film's stress beyond its crystal's, as the mean of its two faces. It's positive where a face would shrink, and x is along the cell's first axis.", "surface_stress_N_per_m": {"xx": -1.54, "yy": 2.04, "xy": 0.28}}, "levels_eV": {"the_top's_vacuum_over_the_bottom's": {"r²SCAN+rVV10": 0.0, "r²SCAN": 0.0, "PBEsol": 0.0, "LDA": -0.01, "HSE06": -0.02}, "about_the_edges": "Against the vacuum beside each face. The film's own edges are its last filled and first empty levels, wherever in the film they lie. The crystal's edges are those of the bulk, placed by the mean potential at the middle layers' cations, so they leave out surface states and confinement.", "the_film's_own_edges": {"r²SCAN+rVV10": {"top": {"ionisation_energy": 6.29, "electron_affinity": 2.09}, "bottom": {"ionisation_energy": 6.3, "electron_affinity": 2.09}, "gap": 4.2}, "one-shot HSE06": {"top": {"ionisation_energy": 7.04, "electron_affinity": 1.65}, "bottom": {"ionisation_energy": 7.05, "electron_affinity": 1.65}, "gap": 5.4}, "HSE06": {"top": {"ionisation_energy": 6.96, "electron_affinity": 1.68}, "bottom": {"ionisation_energy": 6.97, "electron_affinity": 1.7}, "gap": 5.27}}, "the_crystal's_edges": {"r²SCAN+rVV10": {"top": {"ionisation_energy": 6.31, "electron_affinity": 2.04}, "bottom": {"ionisation_energy": 6.31, "electron_affinity": 2.05}, "gap": 4.27}, "one-shot HSE06": {"top": {"ionisation_energy": 7.04, "electron_affinity": 1.59}, "bottom": {"ionisation_energy": 7.04, "electron_affinity": 1.6}, "gap": 5.45}, "HSE06": {"top": {"ionisation_energy": 6.96, "electron_affinity": 1.61}, "bottom": {"ionisation_energy": 6.97, "electron_affinity": 1.63}, "gap": 5.35}}}, "r²SCAN+rVV10_structure": {"about": "Coordinations are Hoppe's effective ones, with their weighted bond lengths. An anion's charge is Bader's, with its hydrogens'. A face's anions are those down to 1.2 Å under its outer layer of cations.", "space_group_within_0.05_A": "P1", "its_cut_leaves_two_like_faces": true, "the_crystal": {"coordination": 6.7, "bond_A": 2.134, "bader_charge_e": 2.66, "anions": ["4 O on 3 cations at 2.09 Å, -1.31 e", "4 O on 4 cations at 2.20 Å, -1.36 e"]}, "layers_of_cations_from_the_top": {"coordination": [5.2, 6.5, 6.8, 6.8, 6.8, 6.8, 6.4, 5.3], "bond_A": [2.069, 2.131, 2.131, 2.136, 2.136, 2.132, 2.126, 2.07], "bader_charge_e": [2.59, 2.65, 2.66, 2.66, 2.66, 2.66, 2.65, 2.59]}, "spacings_between_them_A": [1.281, 2.264, 1.484, 2.18, 1.484, 2.282, 1.257], "their_changes_from_the_crystal's_percent": [-16.7, 5.7, -3.5, 1.7, -3.5, 6.5, -18.3], "each_face's_anions_and_any_foreign_ones_inside": {"top": ["1 O on 2 cations at 1.98 Å, -1.21 e", "4 O on 3 cations at 2.13 Å, -1.33 e"], "bottom": ["1 O on 2 cations at 1.98 Å, -1.22 e", "4 O on 3 cations at 2.12 Å, -1.32 e"]}, "cell_A": [[5.107, 0.0, 0.0], [0.842, 7.361, 0.0], [0.0, 0.0, 27.4]], "fractional_positions": {"O": "0.2550 0.4940 0.7442; 0.8303 0.1282 0.7405; 0.7528 0.6545 0.7342; 0.2460 0.8561 0.7078; 0.4086 0.1683 0.6969; 0.9151 0.3727 0.6689; 0.8065 0.8852 0.6632; 0.4422 0.5141 0.6579; 0.3147 0.9966 0.6106; 0.9526 0.6277 0.6056; 0.8473 0.1473 0.5998; 0.3491 0.3433 0.5690; 0.5025 0.6629 0.5649; 0.9943 0.8692 0.5345; 0.8924 0.3838 0.5307; 0.5208 0.0096 0.5237; 0.4009 0.4993 0.4760; 0.0343 0.1257 0.4711; 0.9313 0.6440 0.4660; 0.4303 0.8428 0.4354; 0.5823 0.1633 0.4317; 0.0785 0.3672 0.4008; 0.9755 0.8808 0.3962; 0.6067 0.5118 0.3890; 0.4822 0.9993 0.3427; 0.1212 0.6234 0.3376; 0.0098 0.1415 0.3320; 0.5235 0.3392 0.3025; 0.6841 0.6498 0.2923; 0.1787 0.8605 0.2667; 0.0949 0.3782 0.2613; 0.6681 0.0132 0.2558", "Hf": "0.6080 0.9226 0.7243; 0.0843 0.6241 0.6852; 0.6826 0.4243 0.6007; 0.1593 0.1306 0.5456; 0.7639 0.9213 0.4659; 0.2421 0.6311 0.4124; 0.8513 0.4144 0.3322; 0.3259 0.1218 0.2793", "Zr": "0.5998 0.3915 0.7232; 0.0751 0.0984 0.6689; 0.6821 0.8797 0.5881; 0.1631 0.5891 0.5349; 0.7657 0.3801 0.4554; 0.2431 0.0863 0.4006; 0.8403 0.8882 0.3142; 0.3190 0.5871 0.2754"}}, "run_times": ["a crystal's r²SCAN+rVV10 relaxation in VASP, with steps from PET-MAD (12 atoms): 255 s on 16 vCPUs (AMD EPYC).", "a search of the faces with the learned potential PET-MAD, 2 runs (48 atoms): 185 to 343 s each on 16 vCPUs (AMD EPYC, Intel Xeon).", "a film's r²SCAN+rVV10 relaxation in VASP, with steps from PET-MAD (48 atoms): 394 s on 16 vCPUs (AMD EPYC).", "relaxations with the learned potential PET-MAD, 2 runs (48 atoms): 29 to 33 s each on 8 vCPUs (AMD EPYC, Intel Xeon).", "a film's single points in VASP, in r²SCAN+rVV10, r²SCAN, PBEsol and the LDA, with Bader's charges by critic2 (48 atoms): 848 s on 16 vCPUs (AMD EPYC).", "a film's one-shot HSE06 single point in VASP, after one in r²SCAN+rVV10 (48 atoms): 749 s on 16 vCPUs (AMD EPYC).", "a film's HSE06 single point in VASP, after one in r²SCAN+rVV10 (48 atoms): 6,863 s on 32 vCPUs (AMD EPYC).", "a crystal's single points in VASP, in r²SCAN+rVV10, r²SCAN, PBEsol and the LDA, with Bader's charges by critic2 (12 atoms): 194 s on 8 vCPUs (Intel Xeon).", "a crystal's one-shot HSE06 single point in VASP, after one in r²SCAN+rVV10, 2 runs (12 atoms): 210 to 284 s each on 8 vCPUs (AMD EPYC).", "a crystal's HSE06 single point in VASP, after one in r²SCAN+rVV10, 2 runs (12 atoms): 754 to 929 s each on 32 vCPUs (AMD EPYC, Intel Xeon).", "a crystal's single points in VASP, in r²SCAN+rVV10, r²SCAN, PBEsol and the LDA, with Bader's charges by critic2 (12 atoms): 322 s on 16 vCPUs (AMD EPYC)."]}